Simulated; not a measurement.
{"formula": "YSc2AuN", "space_group": "P4/mmm", "property": "Mössbauer parameters", "of": {"nucleus": "197Au"}, "method": {"name": "r²SCAN", "program": "dft", "known_error": "Those of linear gold(I) were 11 to 38% too small, and those of square-planar gold(III) up to 1.9 mm/s off, most of all where the measured one is near zero. These runs use the DFT code's usual PAW data, as the ground state did."}, "notes": ["The hyperfine field rests on the calculated magnetic order, leaves out its orbital and dipolar parts, which can be as large, and isn't given as a value. It has hardly been tested at this nucleus, and may be several times off.", "Spin–orbit coupling is left out, which can move the gradients at and beside Au. In our tests it moved some heavy elements' by next to nothing, and Bi's in Bi₂Se₃ by over half.", "The gradients are those of the magnetic state, whose order, uneven filling of the orbitals or slight distortion can give a site a gradient or an asymmetry that the structure's symmetry forbids.", "The line was fitted to shifts from −1.47 to +2.45 mm/s, so one outside that range may be further off."], "caution": "The crystal's structure or ground state is in some doubt; see the notes after the results.", "structure": {"cell": {"a": 4.383, "c": 4.78}, "sites": [["Y", "1a", 0, 0, 0], ["Sc", "2e", 0, 0.5, 0.5], ["Au", "1c", 0.5, 0.5, 0], ["N", "1b", 0, 0, 0.5]], "relaxed_in": "r²SCAN", "starting_structure": "a calculated one from the Alexandria database"}, "values": {"sites": {"Au": {"isomer_shift_mm_per_s": null, "quadrupole_splitting_mm_per_s": -1.24, "Vzz_1e21_V_per_m2": -11.7, "asymmetry": 0, "Vzz_axis": "along c", "contact_hyperfine_field_T": null}}}, "ground_state": {"method": "r²SCAN", "program": "dft", "energy_above_hull_meV_per_atom": 89, "magnetic_order": "ferromagnetic"}, "notes_on_the_results": {"notes": ["The parameters are for atoms at rest. Velocities are for the γ ray of 77.3 keV. The splitting has the sign of eQVzz, for the ground level's tabulated quadrupole moment Q of +547 mb (Stone, IAEA, INDC(NDS)-0833, 2021).", "At Au the isomer shift comes out as +4.61 mm/s.", "At Au the calculation gives a contact hyperfine field of −32.8 T, counted as positive along the crystal's net spin moment.", "By Löwdin's projections in the DFT code, Au's d orbitals hold 9.55 electrons, and dxy + dx²−y² − (dxz + dyz)/2 − dz² is 0.00, with z along the axis of Vzz. These counts move charge from anions to cations, so they compare only between sites with like neighbours, and to about 0.03 electron. A positive imbalance makes Vzz more positive, but uneven p orbitals, which aren't counted, often outweigh it.", "The isomer shift is against a source in Pt, from the density at the nucleus by a straight line that is fitted to the measured shifts of 12 sites. It misses those by nearly a fifth of their range, so the shift isn't given as a value.", "The remaining notes are on the crystal's structure and ground state.", "DFT often gives a metal weak moments that the real one lacks, so this one's may not be real."]}, "run_times": {"this_property": ["r²SCAN single point with electric field gradients (5 atoms, 4,056 k-points, spin-polarised): 4.5 min on 4 vCPUs (Intel Xeon).", "r²SCAN single point with electric field gradients on a coarser k-mesh as a check (5 atoms, 2,016 k-points, spin-polarised): 87 s on 4 vCPUs (Intel Xeon).", "r²SCAN single point (5 atoms, 896 k-points, spin-polarised): 56 s on 4 vCPUs (Intel Xeon).", "Together these used 28 vCPU-minutes."]}}